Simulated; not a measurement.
{"reaction": "BH2(tBu) → BH3 + Me2C=CH2", "what": "β-Hydride elimination from tBu in (tert-butyl)borane, in the gas", "ligands": {"tBu": "tert-butyl"}, "about": "Each species is calculated as one uncharged molecule in vacuum, in its lowest form found, whatever its form in a real solid, liquid or vapour. Molecules are chosen to fill series, and some have never been made.", "series": ["β-Hydride elimination from tBu in MH2(tBu), in the gas", "β-Hydride elimination from X in BH2X, in the gas", "β-Hydride elimination from tBu in B(tBu)Z2, in the gas"], "method": {"program": "Our DFT code, in Gaussian basis sets, with all electrons and scalar relativity (X2C).", "structures": "Shapes, conformers and spins were searched with the learned potential OrbMol-v2. The lowest few of each spin were then relaxed in PBE0-D3(BJ), which also gave the harmonic vibrations. That used x2c-TZVPPall on C and H, and the energies' basis on other atoms.", "energies": "Single points on those structures, each with a search for lower electronic states, in x2c-TZVPPall (quadruple zeta from K on) with added diffuse functions, and with no counterpoise correction. Open shells are unrestricted, and so is a singlet where that lowers it. Each species has the spin that is lowest in ωB97M-V, which is the main method. ωB97M(2) is a double hybrid.", "CCSD(T)": "On restricted Hartree–Fock orbitals, in x2c-TZVPPall, plus MP2's change on going to x2c-QZVPPall with added diffuse functions. Hf to Hg instead have cc-pwCVTZ-PP and cc-pwCVQZ-PP, with core potentials. The valence is correlated, with any shells just under it, and the rest is frozen. It isn't extrapolated to a complete basis.", "ωB97M-V in PySCF": "A repeat in a second code, PySCF, on the same structures, in def2-TZVPPD, which has core potentials beyond Kr and otherwise no relativity.", "thermal_terms": "An ideal gas at 1 bar, of rigid rotors with PBE0-D3(BJ)'s unscaled harmonic vibrations. The entropy of modes under about 100 cm⁻¹ is damped by Grimme's formula. Only one conformer counts, so entropies and free energies of floppy molecules are rough. All the methods share these terms, and the spin–orbit shift.", "charges_and_bond_orders": "Intrinsic charges and spin populations come from our DFT code's own form of intrinsic atomic orbitals, and bond orders are Wiberg–Mayer indices in similar orbitals.", "spin_orbit_coupling": "Only degenerate radicals' first-order lowering is counted, from their PBE0 orbitals, or for a free atom from our DFT code's built-in PBE atom."}, "check_against_measurements": "This kind of step is unchecked, as the check had no such case. On 16 measured enthalpies of reductive elimination (of H2, CH4, SiH4 or a halogen, mostly from groups 13 and 14), ωB97M-V is off by a mean of 11 kJ/mol (3.7%), and passes the marks that were set beforehand.", "check_of_the_search": "Of 139 random reactions that were searched again, with 2.5 times the effort and other random starts, 0 of 263 species and 2 of 32 saddles came out over 4 kJ/mol lower. The largest fall in a barrier was 41 kJ/mol (13%). The reaction enthalpies moved by a mean of 0.1 kJ/mol (0.04%). That leaves out 1 whose repeat hadn't ended.", "products_less_reactants": {"enthalpy_at_298_K_kJ_per_mol": {"ωB97M-V": 114.0, "PBE0-D3(BJ)": 124.3, "r²SCAN-D4": 117.1, "ωB97M(2)": 114.6, "CCSD(T)": 109.8, "ωB97M-V in PySCF": 114.5}, "agreement": "The 6 values agree on its sign. They span 14 kJ/mol, or 13% of ωB97M-V's.", "its_parts_kJ_per_mol": {"ωB97M-V electronic energy": 128.2, "spin–orbit shift": 0.0, "PBE0-D3(BJ) zero-point energy": -18.7, "heating to 298 K": 4.5}, "PBE0-D3(BJ)_entropy_at_298_K_J_per_mol_K": 144, "ωB97M-V_Gibbs_energy_at_1_bar_kJ_per_mol": {"298 K": 71, "500 K": 42, "700 K": 14}, "D3(BJ)_dispersion's_part_of_PBE0's_value_kJ_per_mol": 8.9}, "barrier": {"path": "One step, in the reactant's spin, in which a hydrogen moves from the ligand's β carbon to the centre, through a four-membered ring. No other mechanism was searched, and one may be faster.", "no_result": "The search found a saddle point, which DFT didn't follow. "}, "species": [{"species": "BH2(tBu)", "name": "(tert-butyl)borane", "formula": "C4H11B", "spin": "singlet", "starts_relaxed": {"by the learned potential": 24, "by DFT, until clearly higher": 1}, "in_PBE0-D3(BJ)": {"bonds_to_the_centre": [{"ligand": "H", "count": 2, "distances_Å": {"B–H": 1.199}, "bond_order": 0.98, "relaxed_force_constant_N_per_m": 366, "ligand's_intrinsic_charge_e": 0.02}, {"ligand": "tBu", "count": 1, "distances_Å": {"B–C": 1.555}, "bond_order": 1.0, "relaxed_force_constant_N_per_m": 362, "ligand's_intrinsic_charge_e": -0.08}], "angles_degrees": {"C–B–H": [120], "H–B–H": [119]}, "centre's_charge_e": {"intrinsic": 0.05, "Bader": 1.91}, "dipole_moment_D": 0.67, "highest_filled_level_eV": -8.11, "orbital_gap_eV": 6.92, "zero_point_energy_kJ_per_mol": 370.6, "entropy_at_298_K_J_per_mol_K": 334, "strongest_harmonic_infrared_bands_[cm⁻¹,km/mol]": [[2558, 116], [2638, 132], [3026, 86], [3096, 71], [3116, 75]], "atoms_Å": "B 0.000 0.000 0.000; H 0.385 0.602 0.963; H -1.131 -0.398 -0.022; C 2.180 0.558 -1.290; C 0.991 -0.383 -1.135; C 0.340 -0.655 -2.487; C 1.482 -1.724 -0.533; H 2.671 0.742 -0.332; H 1.870 1.524 -1.696; H 2.924 0.138 -1.976; H -0.499 -1.348 -2.394; H 1.061 -1.090 -3.187; H -0.038 0.266 -2.936; H 2.216 -2.163 -1.217; H 0.673 -2.449 -0.413; H 1.975 -1.590 0.434"}}, {"species": "BH3", "name": "borane", "formula": "H3B", "spin": "singlet", "starts_relaxed": {"by the learned potential": 16, "by DFT, until clearly higher": 3}, "in_PBE0-D3(BJ)": {"bonds_to_the_centre": [{"ligand": "H", "count": 3, "distances_Å": {"B–H": 1.193}, "bond_order": 1.0, "relaxed_force_constant_N_per_m": 381, "ligand's_intrinsic_charge_e": 0.03}], "angles_degrees": {"H–B–H": [120]}, "centre's_charge_e": {"intrinsic": -0.08, "Bader": 1.89}, "dipole_moment_D": 0.0, "highest_filled_level_eV": -9.92, "orbital_gap_eV": 7.94, "zero_point_energy_kJ_per_mol": 68.6, "entropy_at_298_K_J_per_mol_K": 188, "strongest_harmonic_infrared_bands_[cm⁻¹,km/mol]": [[1148, 78], [1192, 23], [2695, 246]], "atoms_Å": "B 0.000 0.000 0.000; H 0.316 -0.720 -0.897; H -0.012 1.182 -0.160; H -0.305 -0.462 1.056"}}, {"species": "Me2C=CH2", "name": "isobutene", "formula": "C4H8", "smiles": "C=C(C)C", "spin": "singlet"}], "run_times": ["search over shapes, conformers and spins, with the learned potential OrbMol-v2, 3 runs (4 to 16 atoms): 13 to 30 s each on 4 vCPUs (AMD EPYC, Intel Xeon).", "PBE0-D3(BJ) relaxations and vibrations, in our DFT code, 3 runs (4 to 16 atoms): 7 to 89 s each on 4 vCPUs (AMD EPYC).", "single points in four functionals, with PBE0's charges and bond orders, in our DFT code, 4 runs (4 to 16 atoms): 12 to 112 s each on 4 vCPUs (AMD EPYC).", "CCSD(T) in a triple-zeta basis, and MP2 in a quadruple-zeta one, in our DFT code, 2 runs (16 atoms): 45 to 53 s each on 16 vCPUs (AMD EPYC).", "CCSD(T) in a triple-zeta basis, and MP2 in a quadruple-zeta one, in our DFT code (4 atoms): 3 s on 4 vCPUs (AMD EPYC).", "CCSD(T) in a triple-zeta basis, and MP2 in a quadruple-zeta one, in our DFT code (12 atoms): 16 s on 8 vCPUs (AMD EPYC).", "search for the saddle point, with the learned potential OrbMol-v2 (16 atoms): 179 s on 4 vCPUs (AMD EPYC).", "PBE0-D3(BJ) saddle search and vibrations, in our DFT code (16 atoms): 99 s on 4 vCPUs (AMD EPYC)."]}